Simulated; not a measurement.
{"title": "A matched pair for the selective deposition of HfO₂: HfCl₄, with triazole as the inhibitor, on Ru(0001) and on HfO₂", "precursor": "HfCl₄ [hafnium tetrachloride]", "inhibitor": "triazole [1,2,4-triazole]", "co-reactant": "H₂O [water]", "series": ["Selective deposition: HfCl₄ [hafnium tetrachloride], after each inhibitor, on two surfaces. The first is bare Ru(0001), and the second is amorphous HfO₂ with 6.7 OH per nm²"], "method": "Plane-wave PAW DFT, on periodic slabs. Learned potentials quenched any glass and proposed the poses and paths, and r²SCAN+rVV10 refined the lowest, so it gives the structures, bond lengths and charges. The other functionals' energies are single points on those structures, with hybrids only where the slab has a gap. A lower pose or path may exist, and only a few sorts of first reaction were searched. On a layer those were up to three sorts at what is left of the surface, and one attack on the inhibitor.", "known_errors": "Such calculations failed our test of whether they predict a measured selectivity. A kinetic rule, which we fixed beforehand, turned their energies into a call of growth on one surface, on the other, or with no selectivity. It was right for 22 of 50 published cases (44%), where always saying “no selectivity” is right for 25. Of the 25 selective cases it got 6 and had 3 backwards, and it called 9 of the other 25 selective. Where all the functionals agreed it was right for 19 of 38. On 24 further cases it got 11, as does that same guess. This tests the slabs, the energies and that rule together, and says nothing of any one energy's accuracy. The simpler comparisons of rates that are given here weren't tested themselves, and neither they nor the methods' agreement should be read as a forecast of whether or where a film grows. Each surface is one small, ideal patch, which is taken to stay as it is. A rate is that of the most reactive site that was found, however scarce, so a face with few such sites can seem as reactive as one with many. Steps, grain boundaries, dirt, later reactions, the precursor's decomposition in the gas and the growth of nuclei are left out, so a ratio of first steps' rates isn't a film's selectivity. This method's transition states missed our check against measurements: r²SCAN+rVV10 put 18 of 19, mostly of small molecules on silicon and metals, lower against the gas than experiments do, and was off by 0.38 eV on average (76% of their mean size, or 3.7 decades in a rate at 250 °C), and rev-vdW-DF2 by 0.30 eV (59%). A second check judged r²SCAN+rVV10's mean errors by pass marks that we fixed beforehand. Its measurements are mostly of small molecules, and its desorptions mostly of weakly bound ones, near 200 K. The 55 free-energy barriers to desorption from metals were 22% off, mostly too high, which passes, but is no better than guessing one value for all (rev-vdW-DF2 was 30% off, mostly too low, and misses). Without Au and Ag r²SCAN+rVV10's error is 32%, which would miss. The 31 on bare oxides and graphite were 18% off, which passes (rev-vdW-DF2 was 29% off, and misses). The 20 prefactors of desorption were 1.5 decades off, mostly too high, which only just passes, but is no better than guessing one value for all. The 16 free-energy barriers to a first reaction on metals were 26% off, mostly too low, which misses (rev-vdW-DF2 was 26% off, mostly too low, and misses). The 14 free-energy barriers to a layer's decomposition on metals were 51% off, mostly too high, which misses, and is no better than guessing one value for all (rev-vdW-DF2 was 50% off, and misses). The worst was four times too high, in a perfect layer that left its fragments no free site, and 3 more layers gave no value. The 10 chances that a precursor reacts at a collision were 4.2 decades off, too high in 8, which misses, and is no better than guessing one value for all (rev-vdW-DF2 was 4.0 decades off, too high in 8, and misses). About half of those references are our estimates from the dose that saturates a face, whereas the calculation is for its best site. The 12 chances that H₂ or CH₄ reacts at a collision with a metal were 1.6 decades off, too high in 12, which passes (rev-vdW-DF2 was 1.0 decades off, too high in 10, and passes). The 43 full layers' densities were 27% off, which misses. On metals the outcome was right for 42 of 43 molecules that react on heating, and 18 of 27 that leave whole, which misses. Another 5 of its slowest cases hadn't ended. No rate was checked for a precursor of Mo, Ru or Hf, on a native oxide, or for any precursor on a layer.", "definitions": "Energies are electronic ones, in eV, with no zero-point term. A binding energy, a top and a reaction energy count from the surface and the molecule apart, and are negative where they lie lower. A reaction's top is its highest saddle, or what stands in for one, and its products may lie higher still. Its barrier is that top above the whole molecule's bound state, as it's given. No barrier was searched between that state and the gas or a path's start, so the desorption barrier is taken as the binding's size. A reaction's values are those of the site where its path was followed, and its product may lie lower at another. A table of the fastest reaction's rates takes each method's own fastest at each temperature. But on a layer each reaction's way in from the gas was followed too, and gives the top where it's the harder step. A layer's loss counts from the intact layer, with any co-reactant apart. It's that of one of the better-held molecules, so a weaker one may go sooner, and the last ones later. A method that has no value for it is given r²SCAN+rVV10's in the fates. Those and the uptakes are a freshly dosed layer's, before any co-reactant. A star marks what is bound to the surface, and ·H a molecule or ligand that has taken up a hydrogen.", "rates": {"about": "Rates are by transition-state theory, from each named method's energies on r²SCAN+rVV10's structures, with a value for each temperature. The spread is the range of the methods' logarithms. rev-vdW-DF2 and optB88-vdW are close kin, so their agreement shows little. Gases are ideal, with their translation, rigid rotation, symmetry number and spin. Calculated vibrations are r²SCAN+rVV10's harmonic ones, of the whole molecule and of the surface's light atoms that it engages. A small imaginary one counts as real, and any under 50 cm⁻¹ is raised to that. Vibrations from the clean face are r²SCAN+rVV10's harmonic ones for the same sort of state without the inhibitor, so they leave out any entropy that crowding takes. Estimated vibrations come from a rule of ours, which turns a gas's rigid motions into soft vibrations and is fitted to calculated ones, so their prefactors are only typical ones. On 919 calculated states, most of them outside that fit, it misses the free energy's thermal part by 12% on average (about 13-fold in a rate at 280 °C), and by far more with bulky ligands, so it's shifted to match a like calculated state where there is one. Every site is taken to cover 0.2 nm², to match the calculated one, to ignore its neighbours and to trap each molecule that strikes it while it's empty. Desorption follows from that by detailed balance. “At once” marks a constant over kT/h, about 10¹³ s⁻¹, where this theory fails and no spread is given. A reaction's rate is how fast an unreacted site is converted for good, if that were its only reaction. A product can fall back until its by-product leaves, or until a further step uses it up, which is assumed to take a second. Only the time that a site spends unreacted is counted, so a rate can exceed that step's. A reaction with no barrier, whose product lies below the bound molecule, is taken straight from the gas, with no wait as that molecule, so its rate is an upper limit. A layer's group that leaves as a molecule counts as lost only once it's in the gas. An H atom that splits off an arriving molecule on a metal is assumed not to return. The rate includes the wait for a molecule, so it can't exceed the collisions, and methods that all reach that limit may still differ on the barrier. Tunnelling, other conformers and a weakly bound molecule's free gliding are left out, so the spread isn't the whole error. These are single steps on an ideal face, and not rates of growth.", "celsius": [150, 250, 350], "pressures_Pa": {"precursor": 10, "inhibitor": 100, "co-reactant": 100}}, "surfaces": {"Ru(0001)": {"is": "bare Ru(0001)", "work_function_eV": {"r²SCAN+rVV10": 5.15}}, "HfO₂": {"is": "amorphous HfO₂ with 6.7 OH per nm²", "note": "This is one patch of 1.2 nm² of one glass, whose sites differ from each other and from other patches'.", "slab's_band_edges_from_the_vacuum_eV": {"r²SCAN+rVV10": {"highest_filled": -5.69, "lowest_empty": -1.4}, "HSE06-D3(BJ)": {"highest_filled": -6.39, "lowest_empty": -1.07}}}}, "precursor_on_the_clean_surfaces": {"Ru(0001)": {"cell": "1.01 nm², 64 atoms before the gas, 3×3 k-points and 510 eV", "whole_molecule": {"held_by": "4 bonds between its Hf and the face's Ru and 3 bonds between its Cl and the face's Ru", "shortest_distances_Å": {"its Hf to the face's Ru": 2.54, "its Cl to the face's Ru": 2.45}, "its_most_stretched_bond": "Hf–Cl, by 10%", "bader_charge_of_the_bound_molecule_e": -0.32, "binding_energy_eV": {"r²SCAN+rVV10": -2.91, "rev-vdW-DF2": -2.4, "optB88-vdW": -2.38, "spread": "0.53 eV (18%)"}, "vibrations": "calculated", "desorption": {"log10_prefactor_per_second_at_250_C": 17.1}}, "fastest_reaction_by_r²SCAN+rVV10_at_250_C": {"equation": "HfCl₄ → HfCl₃* + Cl*", "doubts": ["Some of these results are doubtful; see the notes after them."], "sort": "scission of its Hf–Cl bond", "lengths_at_its_top_Å": {"Hf–Cl, parting": 4.21}, "bader_charge_of_the_gas's_atoms_at_its_end_e": -0.28, "reaction_energy_eV": {"r²SCAN+rVV10": -2.92, "rev-vdW-DF2": -2.41, "optB88-vdW": -2.32, "spread": "0.60 eV (21%)"}, "vibrations": "calculated", "log10_prefactor_per_second_at_250_C": 12.7, "notes_on_the_results": {"doubts": ["By r²SCAN+rVV10 at 250 °C its product mostly falls back, so its rate rests on the assumed further step, and would be higher if that is quicker, as when its parts move apart on the metal or one of them desorbs.", "Its saddle is very loose, or another motion's."]}}}, "HfO₂": {"cell": "1.19 nm², 105 atoms before the gas, 1×1 k-points and 540 eV", "whole_molecule": {"held_by": "2 bonds between its Hf and the face's O, 1 bond between its Cl and the face's Hf and 2 hydrogen bonds between its Cl and the face's H", "shortest_distances_Å": {"its Hf to the face's O": 2.13, "its Cl to the face's Hf": 2.75, "its Cl to the face's H": 2.24}, "its_most_stretched_bond": "Hf–Cl, by 9%", "bader_charge_of_the_bound_molecule_e": -0.12, "binding_energy_eV": {"r²SCAN+rVV10": -2.85, "rev-vdW-DF2": -2.36, "optB88-vdW": -2.59, "HSE06-D3(BJ)": -3.03, "ωB97M-V": -3.01, "spread": "0.67 eV (24%)"}, "vibrations": "calculated", "desorption": {"log10_prefactor_per_second_at_250_C": 17.6}}, "fastest_reaction_by_r²SCAN+rVV10_at_250_C": {"equation": "O–H* + HfCl₄ → O–HfCl₃* + HCl", "sort": "exchange of its Cl with the face's O–H", "lengths_at_its_top_Å": {"O–H, parting": 1.39, "H–Cl, forming": 1.43, "Hf–O, forming": 1.88}, "desorption_barrier_of_the_by_product_eV": {"r²SCAN+rVV10": 0.39, "rev-vdW-DF2": 0.37, "optB88-vdW": 0.41, "HSE06-D3(BJ)": 0.42, "ωB97M-V": 0.34, "spread": "0.08 eV (21%)"}, "vibrations": "calculated", "log10_prefactor_per_second_at_250_C": 12.5}, "other_reactions": [{"equation": "HfCl₄ → HfCl₃* + Cl*", "r²SCAN+rVV10": {"reaction_energy_eV": -2.65}, "notes_on_the_results": {"doubts": ["At 250 °C its product mostly falls back."]}}]}}, "inhibitor_on_the_clean_surfaces": {"Ru(0001)": {"cell": "1.01 nm², 64 atoms before the gas, 3×3 k-points and 510 eV", "whole_molecule": {"held_by": "3 bonds between its N and the face's Ru and 2 bonds between its C and the face's Ru", "shortest_distances_Å": {"its N to the face's Ru": 2.12, "its C to the face's Ru": 2.28}, "its_most_stretched_bond": "N–N, by 8%", "bader_charge_of_the_bound_molecule_e": -0.53, "binding_energy_eV": {"r²SCAN+rVV10": -1.63, "rev-vdW-DF2": -1.29, "optB88-vdW": -1.17, "spread": "0.46 eV (28%)"}, "vibrations": "calculated", "desorption": {"log10_prefactor_per_second_at_250_C": 18.2}}, "fastest_reaction_by_r²SCAN+rVV10_at_250_C": {"equation": "triazole → C₂H₂N₃* + H*, by C–H scission", "doubts": ["Some of these results are doubtful; see the notes after them."], "sort": "scission of one of its C–H bonds", "lengths_at_its_top_Å": {"C–H, parting": 1.13}, "bader_charge_of_the_gas's_atoms_at_its_end_e": -0.71, "reaction_energy_eV": {"r²SCAN+rVV10": -2.35, "rev-vdW-DF2": -2.05, "optB88-vdW": -1.95, "spread": "0.40 eV (17%)"}, "vibrations": "calculated", "log10_prefactor_per_second_at_250_C": 13.7, "notes_on_the_results": {"doubts": ["Its reaction energy is that of a lower form of the product, to which no way was calculated."]}}, "other_reactions": [{"equation": "triazole → C₂H₃N₃*, with its ring open", "doubts": ["Some of these results are doubtful; see the notes after them."], "r²SCAN+rVV10": {"reaction_energy_eV": -3.34}, "notes_on_the_results": {"doubts": ["Its reaction energy is that of a lower form of the product, to which no way was calculated."]}}, {"equation": "triazole → C₂H₂N₃* + H*, by N–H scission", "r²SCAN+rVV10": {"reaction_energy_eV": -2.45}}]}, "HfO₂": {"cell": "1.19 nm², 105 atoms before the gas, 1×1 k-points and 540 eV", "whole_molecule": {"held_by": "1 bond between its N and the face's Hf and 1 hydrogen bond between its H and the face's O", "shortest_distances_Å": {"its N to the face's Hf": 2.46, "its H to the face's O": 2.23}, "bader_charge_of_the_bound_molecule_e": 0.03, "binding_energy_eV": {"rev-vdW-DF2": -1.31, "optB88-vdW": -1.49, "HSE06-D3(BJ)": -1.51}, "vibrations": "calculated", "desorption": {"log10_prefactor_per_second_at_250_C": 17.3}}, "fastest_reaction_by_r²SCAN+rVV10_at_250_C": {"equation": "OH* + triazole → C₂H₂N₃* + H₂O", "sort": "condensation of its N–H with the face's O–H group", "lengths_at_its_top_Å": {"N–H, parting": 1.32, "H–O, forming": 1.18, "Hf–N, forming": 2.34}, "desorption_barrier_of_the_by_product_eV": {"r²SCAN+rVV10": 0.79, "rev-vdW-DF2": 0.64, "optB88-vdW": 0.7, "HSE06-D3(BJ)": 0.67, "ωB97M-V": 0.78, "spread": "0.15 eV (19%)"}, "vibrations": "calculated", "log10_prefactor_per_second_at_250_C": 12.8, "notes_on_the_results": {"doubts": ["A path with a saddle 0.14 eV lower was passed over, for its poorer product or its other stages."]}}, "other_reactions": [{"equation": "triazole → C₂H₂N₃* + H*, by N–H scission", "r²SCAN+rVV10": {"reaction_energy_eV": -1.15}, "notes_on_the_results": {"doubts": ["At 250 °C its product mostly falls back."]}}]}}, "inhibitor_layers": {"Ru(0001)": {"form": "a layer of C₂H₃N₃ from triazole, held by N–Ru and C–Ru bonds (triazole → C₂H₃N₃*)", "molecules_in_the_cell": 6, "molecules_per_nm2": 3.8, "height_Å": 3.8, "bonds_to_the_face": {"N–Ru": {"for_each_molecule": 3.7, "mean_Å": 2.1}, "C–Ru": {"for_each_molecule": 0.2, "mean_Å": 2.34}}, "share_of_the_face_hidden_from_above": 0.89, "widest_opening_from_above_Å": 1.8, "widest_opening_with_one_missing_Å": 3.7, "energy_of_adding_the_first_eV": {"r²SCAN+rVV10": -3.58, "rev-vdW-DF2": -3.25, "optB88-vdW": -3.21, "spread": "0.37 eV (10%)"}}}, "precursor_on_a_full_layer": {"Ru(0001)": {"cell": "1.57 nm², with 148 atoms in the slab and its layer, 2×2 k-points and a cutoff of 510 eV", "whole_molecule": {"held_by": "bonding of its Hf to an inhibitor's N, bonding of its Cl to the face's Ru and hydrogen bonding of its Cl to an inhibitor's H", "shortest_distances_Å": {"its Cl to the face's Ru": 2.45, "its Hf to an inhibitor's N": 2.2}, "height_of_its_Hf_above_the_undisturbed_layer's_highest_heavy_atom_Å": 1.0, "bader_charge_of_the_bound_molecule_e": -0.13, "binding_energy_eV": {"r²SCAN+rVV10": -2.68, "rev-vdW-DF2": -2.16, "optB88-vdW": -2.34, "spread": "0.52 eV (19%)"}, "vibrations": "estimated", "desorption": {"log10_prefactor_per_second_at_250_C": 17.6}}, "fastest_reaction_by_r²SCAN+rVV10_at_250_C": {"equation": "HfCl₄ → HfCl₃* + Cl*", "doubts": ["Some of these results are doubtful; see the notes after them."], "sort": "scission of its Hf–Cl bond", "lengths_at_its_top_Å": {"Hf–Cl, parting": 3.58}, "reaction_energy_eV": {"r²SCAN+rVV10": -2.39, "rev-vdW-DF2": -1.86, "optB88-vdW": -2.05, "spread": "0.53 eV (22%)"}, "vibrations": "from the clean face and estimated", "log10_prefactor_per_second_at_250_C": 13.1, "notes_on_the_results": {"doubts": ["By r²SCAN+rVV10 at 250 °C its product mostly falls back, so its rate rests on the assumed further step, and would be higher if that is quicker.", "Its saddle wasn't followed down to the reactants and the products.", "The search moved inhibitors by up to 1.8 Å across the face, and the energies include that. No barrier to those moves was calculated, so the layer may block more than this shows."]}}}, "HfO₂": {"note": "These take the layer as given, though r²SCAN+rVV10 doesn't show it to stay at 250 or 350 °C.", "cell": "1.19 nm², with 130 atoms in the slab and its layer, 1×1 k-points and a cutoff of 540 eV", "whole_molecule": {"held_by": "bonding of its Hf to an inhibitor's N", "shortest_distances_Å": {"its Hf to an inhibitor's N": 2.35}, "bader_charge_of_the_bound_molecule_e": -0.06, "binding_energy_eV": {"r²SCAN+rVV10": -1.4, "rev-vdW-DF2": -1.25, "optB88-vdW": -1.45, "HSE06-D3(BJ)": -1.52, "ωB97M-V": -1.52, "spread": "0.27 eV (19%)"}, "vibrations": "estimated", "desorption": {"log10_prefactor_per_second_at_250_C": 18.2}}, "other_reactions": [{"equation": "HfCl₄ → HfCl₃* + Cl*", "doubts": ["Some of these results are doubtful; see the notes after them."], "r²SCAN+rVV10": {"reaction_energy_eV": -0.23}, "notes_on_the_results": {"doubts": ["At 250 °C its product mostly falls back.", "Other bonds changed too, or an inhibitor was pushed up, and the energies include that."]}}]}}, "precursor_on_a_layer_with_one_molecule_missing": {"Ru(0001)": {"cell": "1.57 nm², with 140 atoms in the slab and its layer, 2×2 k-points and a cutoff of 510 eV", "not_searched": ["No further reaction was searched, since in the learned potential the precursor reacts freely with the face itself."], "whole_molecule": {"held_by": "bonding of its Hf to an inhibitor's N, bonding of its Cl to the face's Ru, bonding of its Hf to the face's Ru and hydrogen bonding of its Cl to an inhibitor's H", "shortest_distances_Å": {"its Cl to the face's Ru": 2.44, "its Hf to an inhibitor's N": 2.07}, "height_of_its_Hf_above_the_undisturbed_layer's_highest_heavy_atom_Å": 0.3, "bader_charge_of_the_bound_molecule_e": -0.18, "binding_energy_eV": {"r²SCAN+rVV10": -2.81, "rev-vdW-DF2": -2.28, "optB88-vdW": -2.33, "spread": "0.53 eV (19%)"}, "vibrations": "estimated", "desorption": {"log10_prefactor_per_second_at_250_C": 17.6}}, "fastest_reaction_by_r²SCAN+rVV10_at_250_C": {"equation": "HfCl₄ → its products* (Hf–Cl parted)", "doubts": ["Some of these results are doubtful; see the notes after them."], "sort": "the reaction of a pose as DFT relaxed it", "reaction_energy_eV": {"r²SCAN+rVV10": -3.01, "rev-vdW-DF2": -2.46, "optB88-vdW": -2.45, "spread": "0.56 eV (19%)"}, "vibrations": "estimated", "notes_on_the_results": {"doubts": ["No barrier was found on the path to its product, so its rate is an upper limit.", "That nothing hinders its way from the gas is the learned potential's finding alone."]}}, "other_reactions": [{"equation": "HfCl₄ → HfCl₃* + Cl*", "doubts": ["Some of these results are doubtful; see the notes after them."], "r²SCAN+rVV10": {"reaction_energy_eV": -3.25}, "notes_on_the_results": {"doubts": ["Its saddle wasn't followed down to the reactants and the products.", "The search moved inhibitors by up to 2.3 Å across the face, and the energies include that. No barrier to those moves was calculated, so the layer may block more than this shows."]}}]}}, "comparison": {"about": "These are calculated steps on ideal slabs, and no forecast of whether or where a film grows, even where the methods agree. A rule that we built on such steps called 22 of 50 published cases of selective deposition rightly (44%), where always saying “no selectivity” gets 25. What follows comes from the same states as the rates above. The precursor's uptake is how often an empty site gains it for at least a second. Where the bound molecule stays that long, every collision is assumed to count, less any that a calculated saddle before that state turns back. Otherwise it's the collisions times the chance of its likeliest reaction that leaves its central atom there. It has a range where a product can fall back or carry that atom off, or where the whole molecule, if it ignored its neighbours, would fill most sites but leaves within a second, as the further step that uses that state up takes a second or no time. Where r²SCAN+rVV10 has a by-product leave within that second, its calculated exit is the further step, and gives no range. By our own criterion the inhibitor stays where a lone molecule takes the layer's form within 100 s at 100 Pa, and then can't return to the gas within a second. A form that loses an H to a metal, or an acidic one to a bare metallic nitride's N or a metal's adsorbed O (whose hop to the metal is assumed), stays instead unless it's over 0.2 eV uphill in free energy, with that H adsorbed or gone as H₂ at 0.1 Pa, and always where we lack the H's energy. The layer is then taken to be complete, unless heat removes one of its molecules, or takes one over the top of a scission on a metal (other than a β hydrogen's), within a second, which may only thin it, and the precursor then has no rate. Nor has it where a form that wouldn't last crosses such a top, or loses one of two fragments other than H, sooner than it returns to the gas. Otherwise, where no form stays the surface is taken to be clean, though a few molecules may still break there, and where only another form does, whose layer wasn't calculated, the precursor has no rate. A layer is full by our own cut-off on what a further molecule gains, and a missing molecule's site is as it was before the inhibitor came. Further bonds, cross-links and reactions of a molecule's leftover ligands are left out, and only a few sorts of loss were searched. A form that has given off a by-product is assumed not to return, though on a hydroxylated oxide it might, by taking a neighbouring OH's proton.", "the_inhibitor's_fate": {"Ru(0001)": {"note": "These leave out its decomposition, which has no calculated rate.", "r²SCAN+rVV10": ["stays unless it decomposes", "stays unless it decomposes", "stays unless it decomposes"], "rev-vdW-DF2": ["stays unless it decomposes", "stays unless it decomposes", "stays unless it decomposes"], "optB88-vdW": ["stays unless it decomposes", "stays unless it decomposes", "stays unless it decomposes"]}, "HfO₂": {"r²SCAN+rVV10": ["stays", "thins or decomposes", "thins or decomposes"], "rev-vdW-DF2": ["thins or decomposes", "thins or decomposes", "thins or decomposes"], "optB88-vdW": ["stays", "thins or decomposes", "thins or decomposes"], "HSE06-D3(BJ)": ["stays", "thins or decomposes", "thins or decomposes"], "ωB97M-V": ["stays", "stays", "thins or decomposes"]}}, "log10_of_the_precursor's_uptake_on_Ru(0001)_over_that_on_HfO₂": {"without the inhibitor": {"r²SCAN+rVV10": [0.0, 0.0, 0.0], "rev-vdW-DF2": [0.0, 0.0, 0.0], "optB88-vdW": [0.0, 0.0, 0.0], "spread": [0.0, 0.0, 0.0]}}, "at_250_C": {"the inhibitor": "By r²SCAN+rVV10, on Ru(0001) the inhibitor stays unless it decomposes, and on HfO₂ it thins or decomposes. On Ru(0001) one more molecule would still lower the free energy, by about 0.5 eV, so a real layer may be denser, and may block better. On Ru(0001) no rate is given for the layer's loss by heat or H₂O. On HfO₂ heat removes a better-held molecule of the layer in about 10^-1 s (C₂H₂N₃* + H* → triazole, +2.0 eV), which may only thin it, as it's crowded. What that leaves can differ from the calculated gap. By ωB97M-V, on HfO₂ it stays.", "without the inhibitor": "By r²SCAN+rVV10, on Ru(0001) the precursor binds by 2.9 eV and stays, and is assumed to be taken up at every collision, which is an upper limit, as any barrier on its way in is left out. On HfO₂ the precursor binds by 2.8 eV and stays, and is assumed to be taken up at every collision, which is an upper limit, as any barrier on its way in is left out. Its calculated uptake is within tenfold on the two by all 3 methods. It's over 1 s⁻¹ on both by all 3 methods."}}}